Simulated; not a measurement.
{"formula": "NaLiPb2Cl6", "space_group": "R3", "property": "Bader charges", "method": {"name": "r²SCAN+rVV10, with Bader's analysis of the density", "program": "our DFT code", "known_error": "In our tests on over 100 crystals, our DFT code's and VASP's mean charges of an element differed by 0.01 e in the median, and by about 0.3 e at most, in perchlorates, where our DFT code's match a calculation with all the electrons."}, "notes": ["A Bader charge is not an oxidation state: in a salt it's usually smaller, and in an alloy it also counts how the atoms share the space.", "Our own script averages the atoms' charges, and gives any maximum of the density on a bond between two like atoms of a non-metal or metalloid to those atoms.", "The values leave out spin–orbit coupling.", "The remaining notes are on the crystal's structure and ground state.", "Without spin–orbit coupling, the gap in r²SCAN+rVV10 of a halide of Tl or Pb is typically about 10% too narrow.", "With spin–orbit coupling a gap in r²SCAN+rVV10 is usually too narrow, so it needn't be nearer the real one than the gap without."], "structure": {"cell": {"a": 7.042, "c": 17.984}, "sites": [["Na", "3a", 0, 0, 0], ["Li", "3a", 0, 0, 0.4989], ["Pb", "3a", 0, 0, 0.2933], ["Pb", "3a", 0, 0, 0.795], ["Cl", "9b", 0.0612, 0.3373, 0.5685], ["Cl", "9b", 0.0694, 0.7083, 0.0722]], "relaxed_in": "r²SCAN+rVV10", "starting_structure": "a calculated one from the Alexandria database"}, "values": {"mean_charges_e": {"Na": 0.87, "Li": 0.92, "Pb": 1.35, "Cl": -0.75}, "mean_basin_volumes_Å3": {"Na": 8.6, "Li": 3.7, "Pb": 25.6, "Cl": 32.2}}, "ground_state": {"method": "r²SCAN+rVV10", "program": "our DFT code", "energy_above_hull_meV_per_atom": 44, "magnetic_order": "none"}, "run_times": {"this_property": ["Our DFT code, r²SCAN+rVV10 single point with Bader charges (10 atoms, 162 k-points): 38 s on 4 vCPUs (Intel Xeon)."]}}